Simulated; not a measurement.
{"formula": "CuInS2", "space_group": "P-4m2", "property": "Seebeck coefficient against doping and temperature", "of": {"carriers": "holes"}, "method": {"name": "Boltzmann equation at a constant relaxation time, on r²SCAN's bands with spin–orbit coupling", "program": "The DFT code and BoltzTraP2 26.3.1", "known_error": "In our tests on 18 doped crystals with gaps under 1 eV in r²SCAN, it missed 76 measured coefficients by 24 μV/K in the median, and nine in ten by under 100."}, "notes": ["BoltzTraP2 interpolated the bands from 212 k-points that symmetry leaves distinct, and misses further points near the edges by about 1 meV.", "The undoped values hang on the gap, and the coefficient above all on the assumption that electrons and holes have the same relaxation time. At 300 K they hold only for a perfect crystal, since a real one's defects can outnumber so few carriers.", "Each mass is that of one parabolic band with as many holes and the same conductivity or Seebeck coefficient. Those are of the holes alone, and count the undoped crystal's own among them.", "The values without an axis are for grains of all orientations side by side.", "While one sign of carrier conducts, the coefficient depends on how the relaxation time changes with energy, and not on its length. The second set of values has scattering in proportion to the density of states, which in doped crystals missed measurements by more, nearly always falling short, and sometimes had the wrong sign.", "Doping only moves the Fermi level in the static crystal's bands, which is crude at 10²¹ per cm³. Phonon drag and polarons are left out, and whether the crystal can be so doped or so heated isn't calculated.", "The remaining notes are on the crystal's structure and ground state.", "r²SCAN puts Cu's and Ag's filled d levels too high, so such a compound's gap is typically 0.6 to 1.1 eV too narrow, and can close."], "caution": "Some of these results are doubtful; see the notes after them.", "values": {"net_doping_per_cm3": [1e+18, 1e+19, 1e+20, 1e+21], "seebeck_coefficient_microvolt_per_K": {"300 K": [587, 397, 218, 76], "600 K": [-107, 403, 309, 136], "900 K": [-110, 22, 340, 182]}, "seebeck_coefficient_with_scattering_by_density_of_states_microvolt_per_K": {"300 K": [236, 252, 128, 43], "600 K": [-241, -318, 138, 81], "900 K": [-141, -181, -205, 92]}, "seebeck_coefficient_by_axis_microvolt_per_K": {"a": {"300 K": [585, 395, 218, 77], "600 K": [-87, 415, 312, 140], "900 K": [-96, 48, 348, 189]}, "c": {"300 K": [592, 402, 220, 72], "600 K": [-144, 376, 303, 126], "900 K": [-134, -29, 318, 164]}}, "conductivity_over_relaxation_time_1e18_per_ohm_m_s": {"300 K": [0.026, 0.26, 2.6, 25], "600 K": [0.2, 0.28, 2.5, 24], "900 K": [1.1, 0.84, 2.4, 22]}, "conductivity_over_relaxation_time_by_axis_1e18_per_ohm_m_s": {"a": {"300 K": [0.028, 0.27, 2.7, 27], "600 K": [0.19, 0.3, 2.6, 26], "900 K": [1.1, 0.84, 2.6, 24]}, "c": {"300 K": [0.023, 0.22, 2.3, 22], "600 K": [0.21, 0.25, 2.2, 20], "900 K": [1.1, 0.85, 2.0, 18]}}, "undoped_seebeck_coefficient_microvolt_per_K": {"300 K": -396, "600 K": -182, "900 K": -119}, "undoped_seebeck_coefficient_with_scattering_by_density_of_states_microvolt_per_K": {"300 K": -461, "600 K": -210, "900 K": -136}, "undoped_seebeck_coefficient_by_axis_microvolt_per_K": {"a": {"300 K": -381, "600 K": -171, "900 K": -107}, "c": {"300 K": -423, "600 K": -202, "900 K": -140}}, "undoped_conductivity_over_relaxation_time_1e18_per_ohm_m_s": {"300 K": 0.0051, "600 K": 0.26, "900 K": 1.1}, "undoped_conductivity_over_relaxation_time_by_axis_1e18_per_ohm_m_s": {"a": {"300 K": 0.0049, "600 K": 0.25, "900 K": 1.1}, "c": {"300 K": 0.0056, "600 K": 0.28, "900 K": 1.2}}, "undoped_carriers_of_each_sign_per_cm3": {"300 K": 1.7e+16, "600 K": 1.1e+18, "900 K": 6.1e+18}, "fermi_level_below_the_valence_band_top_eV": {"300 K": [-0.09, -0.03, 0.04, 0.17], "600 K": [-0.23, -0.14, -0.02, 0.15], "900 K": [-0.32, -0.26, -0.1, 0.11]}, "conductivity_mass_in_electron_masses": {"300 K": [1.1, 1.1, 1.1, 1.1], "600 K": [1.1, 1.1, 1.1, 1.2], "900 K": [1.2, 1.2, 1.2, 1.3]}, "seebeck_mass_in_electron_masses": {"300 K": [2.1, 2.2, 2.4, 2.6], "600 K": [2.5, 2.5, 2.6, 2.7], "900 K": [2.7, 2.7, 2.7, 2.7]}, "highest_power_factor_over_relaxation_time_1e10_W_per_m_K2_s": {"300 K": 16, "600 K": 44, "900 K": 72}, "doping_at_that_power_factor_per_cm3": {"300 K": 4e+20, "600 K": 1e+21, "900 K": 1e+21}, "seebeck_coefficient_at_that_power_factor_microvolt_per_K": {"300 K": 121, "600 K": 139, "900 K": 182}, "gap_of_these_bands_eV": 0.29}, "structure": {"cell": {"a": 3.932, "c": 5.489}, "sites": [["Cu", "1a", 0, 0, 0], ["In", "1c", 0.5, 0.5, 0.5], ["S", "2g", 0, 0.5, 0.222]], "relaxed_in": "r²SCAN", "starting_structure": "a calculated one from the Open Quantum Materials Database"}, "ground_state": {"method": "r²SCAN", "program": "dft", "energy_above_hull_meV_per_atom": 0, "magnetic_order": "none"}, "notes_on_the_results": {"notes": ["The undoped crystal's own electrons and holes change the coefficient by 10 μV/K or more up to 10¹⁹ per cm³ at 600 K and up to 10²⁰ at 900 K, and the second set's often at heavier doping and lower temperature too. Those values, of which some even have their sign reversed, hang on the gap, and on giving electrons and holes the same relaxation time. r²SCAN usually makes a gap too narrow. HSE06 gives these bands a gap of 1.12 eV.", "The bands have a gap of 0.29 eV, against a gap of 0.32 eV without spin–orbit coupling.", "Within 0.3 eV of their top, the valence bands have maxima at Γ (one valley), at Γ (one valley, 0.05 eV lower) and at Γ (one valley, 0.07 eV lower).", "The highest power factor is sought among the dopings of 10¹⁷ to 10²¹ per cm³ that give the coefficient the carriers' own sign, and leave the Fermi level within 0.5 eV of the gap. At 900 K it is still rising at one of those limits."]}, "run_times": {"this_property": ["r²SCAN+SOC single point with band energies, 4 runs (4 atoms, 216 k-points): from 19 s (bands at 16 k-points) to 32 s (bands at 75 k-points) on 4 vCPUs, summing to 96 s.", "BoltzTraP2, band interpolation and Boltzmann transport (4 atoms, 8 bands, 212 irreducible k-points): 19 s on 4 vCPUs (AMD EPYC).", "BoltzTraP2, band interpolation and search for valleys (4 atoms, 8 bands, 212 irreducible k-points): 23 s on 4 vCPUs (AMD EPYC).", "Together these used 9.2 vCPU-minutes."]}}